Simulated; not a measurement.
{"material": "amorphous C₈₀H₂₀ at 2.340 g/cm³", "nominal_atomic_percent": {"C": 80.0, "H": 20.0}, "how_its_cells_were_made": "Learned potentials (NEPs) cooled 6 melts of about 116 atoms (starting temperature 4000 K) at 35 to 560 K/ps, at the stated density. Of several coolings of each, the amorphous one of lowest energy was annealed by the learned potential PET-MAD. The amorphous ones were 5 from NEP89. VASP, in r²SCAN+rVV10 without spin, then relaxed each glass's atoms at 0 K. Springs hindered gas molecules from forming while it was hot. The density is an input. So fast a quench leaves far more dangling bonds than a real film has, and the composition may really crystallise or unmix.", "remarks": ["Some of these results are doubtful; see the notes after them."], "cell": "Number 1 of 5. One cell's values scatter about the glass's.", "atoms_in_the_cell": {"C": 95, "H": 24}, "structure": {"method": "A learned potential's quench, last relaxed in r²SCAN+rVV10 by our DFT code.", "cubic_cell_side_angstrom": 9.386, "positions_angstrom": {"C": [[6.56, 8.06, 3.64], [0.92, 6.91, 8.86], [8.79, 2.33, 3.82], [0.03, 9.12, 8.49], [7.03, 0.36, 8.67], [1.43, 6.96, 7.6], [2.42, 3.5, 4.2], [5.06, 6.49, 7.58], [5.09, 6.58, 8.97], [0.83, 4.64, 7.11], [9.35, 3.35, 9.06], [0.78, 9.22, 7.3], [2.83, 4.05, 0.81], [5.18, 8.37, 5.81], [7.24, 1.71, 5.58], [1.8, 0.44, 4.67], [2.11, 1.36, 5.89], [1.69, 3.03, 2.91], [4.86, 7.81, 7.05], [8.25, 8.99, 1.79], [2.88, 8.75, 4.65], [7.1, 2.65, 7.77], [1.46, 8.08, 6.79], [8.12, 6.56, 1.47], [0.78, 7.65, 3.52], [5.43, 7.32, 2.97], [4.52, 4.42, 6.02], [6.43, 8.17, 5.06], [8.3, 6.91, 5.84], [0.07, 7.97, 9.28], [1.36, 0.74, 3.3], [4.97, 0.34, 2.78], [4.4, 8.34, 2.53], [0.57, 9.04, 4.07], [3.02, 8.44, 3.14], [6.2, 1.54, 8.27], [2.72, 4.75, 7.69], [2.22, 6.34, 2.03], [7.45, 5.56, 0.48], [0.11, 1.86, 1.57], [5.34, 4.38, 0.86], [3.9, 3.4, 3.85], [8.58, 7.88, 1.04], [3.37, 3.75, 6.73], [6.39, 3.69, 1.52], [5.41, 5.34, 6.72], [4.24, 8.56, 8.08], [8.14, 1.38, 4.54], [6.76, 5.32, 6.52], [8.29, 4.65, 4.83], [0.55, 3.02, 0.83], [4.02, 9.26, 5.51], [1.99, 7.42, 2.78], [3.37, 0.65, 6.49], [2.48, 4.84, 9.04], [0.59, 1.98, 2.98], [9.18, 5.75, 2.33], [1.53, 3.89, 1.63], [7.67, 6.33, 7.14], [0.95, 1.14, 6.78], [2.18, 2.98, 5.73], [9.32, 6.55, 3.6], [2.27, 7.69, 5.6], [4.79, 4.03, 4.69], [3.9, 1.23, 2.29], [4.49, 7.88, 9.34], [5.93, 2.74, 2.5], [2.46, 6.35, 5.64], [7.87, 8.37, 5.56], [0.28, 2.25, 7.12], [8.46, 4.46, 2.5], [8.48, 9.27, 4.37], [2.95, 1.05, 9.1], [8.7, 0.87, 1.11], [4.1, 8.52, 1.07], [2.59, 0.39, 2.46], [1.89, 5.74, 6.9], [7.46, 4.23, 5.86], [1.13, 5.55, 0.02], [8.62, 2.29, 8.24], [4.07, 3.76, 1.27], [4.37, 2.78, 2.48], [7.67, 8.75, 3.15], [0.93, 3.4, 6.53], [7.58, 4.32, 1.4], [7.15, 2.89, 6.27], [5.82, 5.57, 0.34], [1.12, 5.41, 1.57], [8.52, 3.77, 3.72], [3.32, 0.43, 1.06], [8.61, 6.08, 4.76], [0.13, 4.73, 8.49], [8.48, 0.84, 8.97], [8.14, 5.39, 8.42], [3.55, 0.34, 7.89]], "H": [[7.38, 6.71, 2.23], [5.49, 1.29, 7.5], [1.87, 1.09, 8.99], [7.97, 8.92, 6.48], [6.61, 9.23, 0.14], [3.04, 5.85, 4.9], [5.75, 4.33, 4.31], [6.85, 0.88, 6.13], [5.01, 6.62, 3.69], [2.43, 2.39, 2.48], [2.17, 4.56, 4.28], [5.26, 0.56, 3.8], [5.84, 0.38, 2.14], [7.58, 4.54, 8.12], [6.72, 3.51, 8.31], [5.63, 1.91, 9.13], [6.34, 2.96, 3.49], [3.81, 2.92, 7.29], [3.27, 2.09, 9.08], [7.14, 7.15, 7.59], [7.04, 9.0, 7.88], [5.72, 6.72, 2.11], [3.21, 6.16, 1.65], [6.38, 1.79, 2.29]]}}, "density": {"method": "It's an input.", "g_per_cm3": 2.34}, "pressure": {"method": "The static pressure at that density, in r²SCAN+rVV10 by our DFT code.", "known_error": "It was within 1.5 GPa of VASP's in 19 films. It depends on the quench, and isn't a prediction of a deposited film's stress.", "gpa": 1.4}, "thermal_conductivity": {"method": "Calculated by the harmonic theory of Allen and Feldman, in r²SCAN+rVV10 without spin, by our plane-wave PAW DFT code. That relaxed the cell's atoms again at its volume, to 0.003 eV/Å, and found its force constants by perturbation theory, at 500 eV and the k-point (¼, ¼, ¼). They were interpolated to 4×4×4 wavevectors. The long-ranged forces of the Born charges are left out in this cell, where the filled and empty levels at that k-point, which may be a defect's, lie within 0.5 eV, and the levels there are smeared by 0.05 eV. A mode's diffusivity sums its couplings to the others by the heat flux, and we gave that sum's delta function a Gaussian's standard deviation of 2.7 meV, which is four spacings of the lower half of the modes. The modes have Bose–Einstein statistics, and the structure is frozen at every temperature. Anharmonicity, the long free paths of sound waves, any electrons' heat and a film's interfaces are left out.", "known_error": "It failed its check, and can read far too low. For 17 films of silicon nitride, silicon and carbon at room temperature, it gave a median 0.7 of the measured value, and 0.4 to 1.0 for eight in ten. It told them apart no better than one constant does. Hydrogenated silicon came out at a third of the measured value, and a bulk diamond-like carbon at under a tenth. Three carbon films read 0.8 to 1.5 at room temperature, and 0.4 to 0.9 at 100 K.", "cautions": ["Some of these results are doubtful; see the notes after them."], "at_300_k_w_per_m_k": 1.47, "along_x_y_and_z_at_300_k_w_per_m_k": [1.08, 1.67, 1.66], "by_temperature_w_per_m_k": {"100 K": 0.387, "150 K": 0.692, "200 K": 0.988, "250 K": 1.25, "300 K": 1.47, "400 K": 1.81, "500 K": 2.03, "600 K": 2.18}, "notes_on_the_results": {"cautions": ["In this cell, halving or doubling the Gaussian changes the value at 100 K by 26%."]}}, "notes_on_the_results": {"remarks": ["1 of the 6 melts ended with crystallites or stacked layers, and is left out."]}, "run_times": ["r²SCAN+rVV10 relaxation, perturbation theory and Allen–Feldman sums in our DFT code (119 atoms): 383 s on 16 vCPUs (AMD EPYC)."]}